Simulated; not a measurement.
{"formula": "BiMg2O2(AsO4)", "space_group": "Cmcm", "property": "refractive index and optical absorption", "method": {"name": "r²SCAN by independent particles, moved to HSE06's gap, without excitons, local fields, phonons or spin–orbit coupling", "program": "dft", "known_error": "In our tests on 54 crystals with direct gaps over 1.2 eV, it missed the refractive index measured below the gap by 3% on average, while Abbe numbers were about a quarter too high, and absorption near the edge was often only half the measured."}, "notes": ["If p, d or f levels of Bi form a band edge, spin–orbit coupling mixes them, which can brighten a weak or forbidden transition, though not one that parity forbids, and can shrink the spread between polarisations.", "The onsets share the error of HSE06's gap. In our tests on 56 compounds of Tl, Pb or Bi, HSE06 without spin–orbit coupling missed the measured gap by 0.5 eV on average, and was usually too wide.", "Coordinates of k are in the reciprocal axes of the conventional cell.", "The remaining notes are on the crystal's structure and ground state.", "With spin–orbit coupling a gap in r²SCAN is usually too narrow, so it needn't be nearer the real one than the gap without."], "caution": "Some of these results are doubtful; see the notes after them.", "structure": {"cell": {"a": 7.894, "b": 12.277, "c": 5.399}, "sites": [["Bi", "4c", 0, 0.0931, 0.25], ["Mg", "8g", 0.1952, 0.4081, 0.25], ["As", "4c", 0, 0.6982, 0.25], ["O", "8e", 0.1695, 0, 0], ["O", "8f", 0, 0.3825, 0.0051], ["O", "8g", 0.1759, 0.7729, 0.25]], "relaxed_in": "r²SCAN", "starting_structure": "a calculated one from the Materials Project"}, "values": {"refractive_index_at_long_wavelengths": 1.87, "electronic_permittivity": 3.49, "refractive_index_at_589_nm": 1.91, "refractive_index_at_589_nm_by_polarisation": {"along a": 1.91, "along b": 1.86, "along c": 1.94}, "birefringence_at_long_wavelengths": 0.069, "birefringence_at_589_nm": 0.079, "abbe_number": 33, "onset_of_direct_absorption_at_1_per_μm_eV": 4.93, "onset_above_band_gap_eV": 0.08, "onset_of_direct_absorption_at_10_per_μm_eV": 5.43, "direct_absorption_at_589_nm_per_μm": 0, "efficiency_of_an_ideal_solar_cell_0.5_μm_thick_by_direct_absorption_percent": 0.0}, "ground_state": {"method": "r²SCAN", "program": "dft", "energy_above_hull_meV_per_atom": 12, "magnetic_order": "none"}, "notes_on_the_results": {"notes": ["Every transition is moved up by 0.77 eV, which makes the least direct gap 4.85 eV, as in HSE06. That is also its band gap.", "The transition across r²SCAN's least direct gap, at a point near k = (0.5, 0, 0), is weak: its Kane energy 2|p|²/m is 0.18 eV, as a mean over polarisations (0.00 along a, 0.53 along b and 0.00 along c). The first transition at that point whose mean Kane energy is 1 eV or more lies 0.20 eV higher.", "Some polarisation reaches 1 per μm at 4.89 eV, and at 5.34 eV all of them do, a spread of 0.45 eV. By axis, it is first reached at 5.34 eV along a, 4.89 eV along b and 4.92 eV along c.", "Up to 12 eV, the mean ε₂, smoothed, has peaks of 6.0 at 6.7 eV, 3.3 at 8.2 eV and 3.0 at 10.0 eV.", "Spin–orbit coupling, which is left out, narrows the least direct gap by 0.40 eV, and may move the onsets by as much.", "The remaining notes are on the crystal's structure and ground state.", "Without spin–orbit coupling, a wide gap in r²SCAN of an oxide of Bi is typically within about 10% of the measured edge of absorption."]}, "run_times": {"this_property": ["HSE06 single point with band energies (20 atoms, 36 k-points, bands at 4 k-points): 1.9 min on 16 vCPUs (AMD EPYC).", "r²SCAN single point with independent-particle optics, 2 runs (20 atoms, 72 k-points): 19 s (1 k-point for the optics, 34 empty bands) and 6.2 min (58 empty bands) on 4 vCPUs (AMD EPYC).", "Together these used 56 vCPU-minutes."]}}